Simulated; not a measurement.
{"formula": "BaGa2B2O7", "space_group": "Cmcm", "property": "infrared spectrum", "method": {"name": "r²SCAN, from the harmonic vibrations at Γ and the Born charges", "program": "dft", "known_error": "In our tests of r²SCAN on 200 measured infrared and Raman lines of 41 crystals, half of the frequencies were within 1.6% and nine in ten within 7%, soft ones worst, but no intensity was compared with a measurement."}, "notes": ["By symmetry, the optical modes are 11Ag + 12B1g + 6B2g + 7B3g, seen in Raman spectra alone; 7B1u + 11B2u + 10B3u, seen in infrared spectra alone; and 5Au, seen in neither.", "The lines are at their harmonic, transverse frequencies. Stability away from Γ wasn't calculated. Only some are described one by one, mostly the strongest. Intensities are areas, averaged over directions and for a mole of the formula as it's written. A relative one has the largest as 100, and is null where symmetry forbids the line. Brackets give the direction of the field that is absorbed. Only the main shares of the kinetic energy are given. A line with no motion named may still stretch bonds.", "The remaining notes are on the crystal's structure and ground state.", "The gap in r²SCAN is typically 20 to 30% too narrow, by our tests."], "caution": "Some of these results are doubtful; see the notes after them.", "structure": {"cell": {"a": 11.707, "b": 8.73, "c": 5.81}, "sites": [["Ba", "4c", 0, 0.195, 0.25], ["Ga", "8g", 0.2085, 0.9191, 0.25], ["B", "8g", 0.1114, 0.6068, 0.25], ["O", "4c", 0, 0.6662, 0.25], ["O", "8e", 0.1336, 0, 0], ["O", "8g", 0.1336, 0.4531, 0.25], ["O", "8g", 0.1989, 0.7083, 0.25]], "relaxed_in": "r²SCAN", "starting_structure": "a measured one from the Crystallography Open Database"}, "values": {"infrared_active_lines": 28, "strongest_line_cm-1": 1332, "its_intensity_km_per_mol": 2589, "total_intensity_km_per_mol": 8837, "highest_polar_longitudinal_frequency_cm-1": 1442, "lines": [{"frequency_cm-1": 57, "symmetry": "B2g", "relative_intensity": null, "raman_active": true, "kinetic_energy": "Ga 67%, O 33%"}, {"frequency_cm-1": 272, "symmetry": "B1u (∥ c)", "relative_intensity": 7, "raman_active": false, "kinetic_energy": "O 96%"}, {"frequency_cm-1": 339, "symmetry": "B2u (∥ b)", "relative_intensity": 30, "raman_active": false, "kinetic_energy": "O 73%, Ga 25%"}, {"frequency_cm-1": 441, "symmetry": "B3u (∥ a)", "relative_intensity": 10, "raman_active": false, "kinetic_energy": "O 66%, B 18%, Ga 17%", "motion": "turns B₂O₅ groups"}, {"frequency_cm-1": 477, "symmetry": "B3u (∥ a)", "relative_intensity": 15, "raman_active": false, "kinetic_energy": "O 77%, Ga 23%", "motion": "stretches Ga–O"}, {"frequency_cm-1": 654, "symmetry": "B1u (∥ c)", "relative_intensity": 43, "raman_active": false, "kinetic_energy": "O 75%, B 16%", "motion": "stretches Ga–O"}, {"frequency_cm-1": 725, "symmetry": "B3u (∥ a)", "relative_intensity": 9, "raman_active": false, "kinetic_energy": "O 84%", "motion": "bends B₂O₅ groups"}, {"frequency_cm-1": 1244, "symmetry": "B3u (∥ a)", "relative_intensity": 86, "raman_active": false, "kinetic_energy": "B 59%, O 41%", "motion": "stretches B–O antisymmetrically"}, {"frequency_cm-1": 1332, "symmetry": "B2u (∥ b)", "relative_intensity": 100, "raman_active": false, "kinetic_energy": "B 75%, O 25%", "motion": "stretches B–O antisymmetrically"}, {"frequency_cm-1": 1386, "symmetry": "B1g", "relative_intensity": null, "raman_active": true, "kinetic_energy": "B 69%, O 31%", "motion": "stretches B–O antisymmetrically"}], "all_absorbing_lines_cm-1": [86, 107, 124, 130, 162, 174, 194, 195, 272, 301, 313, 339, 441, 470, 477, 486, 595, 654, 668, 708, 725, 764, 860, 1023, 1244, 1318, 1332, 1364], "their_relative_intensities": [3, 3, 1, 1, 2, 1, 2, 3, 7, 1, 1, 30, 10, 4, 15, 0, 4, 43, 1, 1, 9, 4, 2, 5, 86, 3, 100, 1]}, "ground_state": {"method": "r²SCAN", "program": "dft", "energy_above_hull_meV_per_atom": 0, "magnetic_order": "none"}, "notes_on_the_results": {"notes": ["The second strongest line, at 1244 cm⁻¹, is 86% as strong as the strongest, so a small error could make them change places.", "The Born charges, as means over directions and each element's atoms, are 2.71 for Ba, 2.84 for Ga, 2.22 for B and −1.83 for O."]}, "run_times": {"this_property": ["r²SCAN DFPT Γ-point phonons, permittivity and Born charges with their ground state (24 atoms, 36 k-points, 96-point k-mesh for the field's response in a reduced basis): 4.5 min on 16 vCPUs (AMD EPYC)."]}}